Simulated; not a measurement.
{"property": "hyperfine couplings of a paramagnetic defect, as ESR and ENDOR would see them", "host": "α-quartz SiO₂", "formula": "SiO2", "defect": "P on a site of Si next to Zr on a site of Si", "symbol": "P_Si–Zr_Si", "charge": 0, "spin_S": "1/2", "method": "Every coupling is calculated by DFT, and not measured, in the plane-wave PAW program VASP 6.6.1 (a patched build), with the tensors as in Szász, Hornos, Marsman and Gali (Phys. Rev. B 88, 075202). Each is under its method's name: the screened hybrid HSE06; DD-PBE0, an unscreened hybrid with a share of 1/ε∞ = 0.417 of exact exchange (with ε∞ from r²SCAN in our DFT code); the meta-GGA r²SCAN; or the GGA PBEsol. With less exact exchange a trapped carrier tends to spread further. The cell has 144 sites, on r²SCAN's lattice from our DFT code, with the Γ point alone, a cutoff of 400 eV and the PAW files O, P_GW, Si_GW and Zr_sv_GW. The starting structure and the spin came from an earlier search over sites, shapes and spins, in r²SCAN and HSE06 in our DFT code. HSE06 relaxed it at that spin, aiming at forces under 0.05 eV/Å. Each method was then made self-consistent at that one structure and spin, from HSE06's orbitals. The contact term includes VASP's perturbative term for the core's polarisation at O, which VASP finds with a GGA's potential in every method. It leaves out the frozen core's polarisation at P, Si and Zr. The calculation is scalar-relativistic, with no spin–orbit coupling, and so has no g shift and no orbital term. It has no vibrations either. Nuclear spins, moments and abundances are from EasySpin's table, after Stone (IAEA INDC(NDS)-0658 and 0650).", "lab_check": "For nuclei other than transition-metal guests' own, the method passed its check against 73 measured couplings of 45 centres: HSE06's median error in a coupling's size was 7%, with 65 within 30%. DD-PBE0's was 7%, r²SCAN's 10% and PBEsol's 19%. HSE06's median error in 16 measured quadrupole couplings' sizes was 8%, and 58 of 71 centres had the point group of their source's model. Signs weren't checked, and many of the measured values were read from abstracts or from others' tables. Another 8 measured centres have no finished calculation.", "known_error": "In tests in HSE06 on a few centres, the largest coupling of the atom with the most spin changed by up to 7% in a cell twice as large (5 centres, in SiC, AlN, Si₃N₄ and HfO₂), by up to 3% with a higher cutoff and finer grids (9 centres), and by under 1% when relaxed further (10). In the first two of those tests, weaker couplings changed by up to 11% and 6%. All of those were at the Γ point. For five more centres in smaller cells of InGaZnO₄, In₂O₃ and ZnO, three of them at a mean-value point, the higher cutoff and finer grids changed none by over 4%. In narrower gaps the spin reaches further, and the errors are larger: for Se⁺ in Si, in PBEsol, 512 sites on a mesh changed the nearest Si's coupling by about 20%, and a weaker one by over a factor of two. Each PAW file was tested on a few small radicals or free ions, against all-electron X2C in PySCF in the same functional, with the coupling's operator by our own code. Each isotope below has VASP's error in a for the worst test with s-like spin, and for the worst with pure p or d spin, whose a comes from polarisation alone, where there was such a test. Those errors are percentages of the all-electron HSE06 value, and a positive one lies on the side away from zero. With p or d spin, much of r²SCAN's and PBEsol's difference from HSE06 in a is this error in the core's treatment, so b and the atoms' spins compare the functionals more fairly. The field gradients weren't tested in that way. Quadrupole couplings of B, Zn, Ga, Ge and In may be somewhat off. Searching 61 defects again, with three times the random moves, found a lower state at 7 of their 183 stable charges (4%).", "definitions": "Couplings are for H = S·A·I, with the state's whole spin S, and include the sign of the isotope's magnetic moment. The isotropic part a is the contact term. The axial part b is half of the dipolar principal value of largest size, so an axial tensor has a + 2b along its axis and a − b across it. At g = 2, 28.0 MHz splits a line by 1 mT. Vzz is the electric field gradient's principal value of largest size, and η is |Vxx − Vyy|/|Vzz|. In the methods other than HSE06, b and Vzz are from the principal values whose axes lie nearest to HSE06's. An atom's spin is the net spin, in electrons, of all the space that is nearer to it than to any other atom, so a vacancy's is shared among its neighbours. The parts by angular momentum are those within its PAW sphere, which misses much of a diffuse orbital and can take in some of a neighbour's. Places are in Å from the defect's middle. They and the axes are in the Cartesian frame of the primitive cell below. A small v is a vacancy.", "notes": ["In the search this charge was never the lowest, at any Fermi level in the gap, so it would be seen only out of equilibrium, as after light or irradiation.", "A small a of Zr is rough, and wasn't used in finding the point group. The couplings were calculated with VASP's fine grid doubled. "], "structure_in_HSE06": {"in_words": "One P lies 0.46 Å from a 4-fold site of Si, with 4 O at 1.58 to 1.73 Å. One Zr lies 0.33 Å from a 4-fold site of Si, with 5 O at 1.92 to 2.76 Å. Those two atoms are 3.15 Å apart.", "atoms_as_element_x_y_z_spin": ["P -0.44 1.25 0.85 0.55", "Zr 0.44 -1.25 -0.85 0.00", "O -0.70 0.32 -0.39 0.02", "O -1.30 0.59 2.03 0.04", "O -1.47 2.44 0.37 0.14", "O 1.05 0.46 1.23 0.17", "O 1.59 -2.16 0.40 0.00", "O 1.61 -0.75 -2.29 0.00", "O -0.59 -2.63 -1.72 0.00"]}, "spin_on_all_atoms_by_element": {"HSE06": {"O": 0.42, "P": 0.55, "Si": 0.03, "Zr": 0.0}, "DD-PBE0": {"O": 0.41, "P": 0.56, "Si": 0.02, "Zr": 0.0}, "r²SCAN": {"O": 0.42, "P": 0.55, "Si": 0.03, "Zr": 0.0}, "PBEsol": {"O": 0.44, "P": 0.52, "Si": 0.03, "Zr": 0.0}}, "isotopes": {"³¹P": {"I": "1/2", "γ/2π_MHz/T": 17.251, "natural_abundance_percent": 100.0, "tests_on_radicals": {"with s-like spin": {"all_electron_a_in_HSE06_MHz": 1159, "VASP's_error_percent": {"HSE06": 2, "r²SCAN": -4, "PBEsol": 3}}, "with pure p spin": {"all_electron_a_in_HSE06_MHz": 131, "VASP's_error_percent": {"HSE06": 14, "r²SCAN": -21, "PBEsol": 31}}, "VASP's_error_in_b_in_HSE06_percent": -1}}, "⁹¹Zr": {"I": "5/2", "γ/2π_MHz/T": -3.975, "Q_barn": -0.176, "natural_abundance_percent": 11.22, "tests_on_radicals": {"with pure d spin": {"all_electron_a_in_HSE06_MHz": 241, "VASP's_error_percent": {"HSE06": 16, "r²SCAN": 58}}, "with s-like spin": {"all_electron_a_in_HSE06_MHz": -255, "VASP's_error_percent": {"HSE06": -12, "r²SCAN": -9, "PBEsol": -10}}, "VASP's_error_in_b_in_HSE06_percent": 0}}, "¹⁷O": {"I": "5/2", "γ/2π_MHz/T": -5.774, "Q_barn": -0.0256, "natural_abundance_percent": 0.038, "tests_on_radicals": {"with s-like spin": {"all_electron_a_in_HSE06_MHz": -275, "VASP's_error_percent": {"HSE06": 3, "r²SCAN": 15, "PBEsol": 6}}, "with pure p spin": {"all_electron_a_in_HSE06_MHz": -58.8, "VASP's_error_percent": {"HSE06": 5, "r²SCAN": 69, "PBEsol": 19}}, "VASP's_error_in_b_in_HSE06_percent": 2}}, "²⁹Si": {"I": "1/2", "γ/2π_MHz/T": -8.465, "natural_abundance_percent": 4.6832, "tests_on_radicals": {"with s-like spin": {"all_electron_a_in_HSE06_MHz": -416, "VASP's_error_percent": {"HSE06": 1, "r²SCAN": -5, "PBEsol": 2}}, "with pure p spin": {"all_electron_a_in_HSE06_MHz": -145, "VASP's_error_percent": {"HSE06": 3, "r²SCAN": -15, "PBEsol": 8}}, "VASP's_error_in_b_in_HSE06_percent": -1}}}, "about_the_shells": "No symmetry was imposed on the runs. The approximate point group has those of the crystal's operations that keep the nearby atoms within 0.07 Å (0.2 Å in a flexible network, if its bonds match), and the main spins and their couplings within 15%, in HSE06 or on a mesh if one was run. Spins and tensors are averaged over it, since the supercell and its k-point often have less symmetry than the defect. Where they split like nuclei by more than that, the group found is too low. A shell is the nuclei of one element that lie about as far from the defect's middle and whose principal values match within about 5% of the largest, by symmetry or by chance. Its values are their mean, and its place, neighbours and axis are those of one of them. Only the defect's own atoms, those with the most spin and the most strongly coupled are given, and none that lies nearly as close to the defect's image in the next cell. The values are for one frozen structure, whose spin can be gathered on fewer atoms than ESR finds. A real centre that hops or tunnels between like distortions shows their average, and one on another of the host's sites may differ.", "approximate_point_group": "C1", "shells": [{"nucleus": "³¹P", "count": 1, "role": "the defect's own and the one with the most spin in HSE06", "place_Å": "-0.44 1.25 0.85", "neighbours": "4 O at 1.58 to 1.73 Å", "spin_on_each_atom": {"HSE06": 0.553, "DD-PBE0": 0.565, "r²SCAN": 0.554, "PBEsol": 0.524}, "spin_in_its_sphere_in_HSE06": {"s": 0.15, "p": 0.193, "d": 0.041}, "isotropic_a_MHz": {"HSE06": 3338, "DD-PBE0": 3424, "r²SCAN": 3326, "PBEsol": 3179}, "axial_b_MHz": {"HSE06": 150, "DD-PBE0": 158, "r²SCAN": 147, "PBEsol": 133}, "principal_values_in_HSE06_MHz": [3638, 3206, 3171], "axis_of_b_in_HSE06": "0.62 0.75 0.20"}, {"nucleus": "⁹¹Zr", "count": 1, "role": "the defect's own", "place_Å": "0.44 -1.25 -0.85", "from_the_nearest_atom_with_the_most_spin_Å": 3.15, "neighbours": "5 O at 1.92 to 2.76 Å", "spin_on_each_atom": {"HSE06": 0.002, "DD-PBE0": 0.001, "r²SCAN": 0.002, "PBEsol": 0.004}, "spin_in_its_sphere_in_HSE06": {"d": 0.001}, "isotropic_a_MHz": {"HSE06": -2.07, "DD-PBE0": -1.46, "r²SCAN": -2.41, "PBEsol": -4.13}, "axial_b_MHz": {"HSE06": 0.27, "DD-PBE0": 0.26, "r²SCAN": 0.29, "PBEsol": 0.32}, "principal_values_in_HSE06_MHz": [-2.54, -2.14, -1.53], "axis_of_b_in_HSE06": "0.65 0.16 0.74", "quadrupole_coupling_eQVzz/h_MHz": {"HSE06": 44.9, "DD-PBE0": 45.6, "r²SCAN": 44.7, "PBEsol": 43.6}, "η_in_HSE06": 0.44}, {"nucleus": "¹⁷O", "count": 1, "place_Å": "-1.47 2.44 0.37", "from_the_nearest_atom_with_the_most_spin_Å": 1.64, "neighbours": "1 Si at 1.63 Å and 1 P at 1.64 Å", "spin_on_each_atom": {"HSE06": 0.142, "DD-PBE0": 0.142, "r²SCAN": 0.141, "PBEsol": 0.143}, "spin_in_its_sphere_in_HSE06": {"s": 0.018, "p": 0.1}, "isotropic_a_MHz": {"HSE06": -163, "DD-PBE0": -168, "r²SCAN": -170, "PBEsol": -157}, "core's_part_of_a_in_HSE06_MHz": 15.3, "axial_b_MHz": {"HSE06": -22.1, "DD-PBE0": -22.3, "r²SCAN": -22.4, "PBEsol": -21.3}, "principal_values_in_HSE06_MHz": [-207, -141, -140], "axis_of_b_in_HSE06": "0.96 -0.18 0.22", "quadrupole_coupling_eQVzz/h_MHz": {"HSE06": -6.39, "DD-PBE0": -6.52, "r²SCAN": -6.18, "PBEsol": -6.04}, "η_in_HSE06": 0.32}, {"nucleus": "¹⁷O", "count": 1, "place_Å": "1.05 0.46 1.23", "from_the_nearest_atom_with_the_most_spin_Å": 1.73, "neighbours": "1 Si at 1.63 Å, 1 P at 1.73 Å and 1 Zr at 2.76 Å", "spin_on_each_atom": {"HSE06": 0.172, "DD-PBE0": 0.173, "r²SCAN": 0.172, "PBEsol": 0.172}, "spin_in_its_sphere_in_HSE06": {"s": 0.017, "p": 0.128}, "isotropic_a_MHz": {"HSE06": -151, "DD-PBE0": -159, "r²SCAN": -158, "PBEsol": -142}, "core's_part_of_a_in_HSE06_MHz": 20.6, "axial_b_MHz": {"HSE06": -27.7, "DD-PBE0": -28.0, "r²SCAN": -28.0, "PBEsol": -26.5}, "principal_values_in_HSE06_MHz": [-207, -124, -123], "axis_of_b_in_HSE06": "-0.47 0.88 -0.07", "quadrupole_coupling_eQVzz/h_MHz": {"HSE06": -5.83, "DD-PBE0": -5.94, "r²SCAN": -5.64, "PBEsol": -5.5}, "η_in_HSE06": 0.62}, {"nucleus": "¹⁷O", "count": 1, "place_Å": "-1.30 0.59 2.03", "from_the_nearest_atom_with_the_most_spin_Å": 1.6, "neighbours": "1 P at 1.60 Å and 1 Si at 1.63 Å", "spin_on_each_atom": {"HSE06": 0.035, "DD-PBE0": 0.034, "r²SCAN": 0.034, "PBEsol": 0.038}, "spin_in_its_sphere_in_HSE06": {"s": 0.004, "p": 0.022}, "isotropic_a_MHz": {"HSE06": -40.2, "DD-PBE0": -38.3, "r²SCAN": -43.5, "PBEsol": -44.4}, "core's_part_of_a_in_HSE06_MHz": 3.44, "axial_b_MHz": {"HSE06": -5.54, "DD-PBE0": -5.5, "r²SCAN": -5.44, "PBEsol": -5.55}, "principal_values_in_HSE06_MHz": [-51.3, -34.8, -34.5], "axis_of_b_in_HSE06": "0.56 0.81 -0.18", "quadrupole_coupling_eQVzz/h_MHz": {"HSE06": -7.28, "DD-PBE0": -7.42, "r²SCAN": -7.1, "PBEsol": -6.91}, "η_in_HSE06": 0.14}, {"nucleus": "²⁹Si", "count": 1, "place_Å": "-2.06 2.93 -1.06", "from_the_nearest_atom_with_the_most_spin_Å": 3.02, "neighbours": "4 O at 1.61 to 1.63 Å", "spin_on_each_atom": {"HSE06": 0.012, "DD-PBE0": 0.011, "r²SCAN": 0.012, "PBEsol": 0.014}, "spin_in_its_sphere_in_HSE06": {"s": 0.003, "p": 0.006, "d": 0.004}, "isotropic_a_MHz": {"HSE06": -29.3, "DD-PBE0": -26.3, "r²SCAN": -30.8, "PBEsol": -34.5}, "axial_b_MHz": {"HSE06": -2.89, "DD-PBE0": -2.83, "r²SCAN": -2.92, "PBEsol": -2.93}, "principal_values_in_HSE06_MHz": [-35.0, -26.5, -26.2], "axis_of_b_in_HSE06": "-0.05 -0.40 0.91"}, {"nucleus": "¹⁷O", "count": 1, "place_Å": "-0.70 0.32 -0.39", "from_the_nearest_atom_with_the_most_spin_Å": 1.58, "neighbours": "1 P at 1.58 Å and 1 Zr at 1.99 Å", "spin_on_each_atom": {"HSE06": 0.019, "DD-PBE0": 0.018, "r²SCAN": 0.017, "PBEsol": 0.022}, "spin_in_its_sphere_in_HSE06": {"s": 0.001, "p": 0.012}, "isotropic_a_MHz": {"HSE06": -10.2, "DD-PBE0": -9.34, "r²SCAN": -11.8, "PBEsol": -12.3}, "core's_part_of_a_in_HSE06_MHz": 2.06, "axial_b_MHz": {"HSE06": -3.4, "DD-PBE0": -3.31, "r²SCAN": -3.23, "PBEsol": -3.47}, "principal_values_in_HSE06_MHz": [-17.0, -6.94, -6.68], "axis_of_b_in_HSE06": "0.58 0.74 0.33", "quadrupole_coupling_eQVzz/h_MHz": {"HSE06": -5.34, "DD-PBE0": -5.51, "r²SCAN": -5.18, "PBEsol": -4.93}, "η_in_HSE06": 0.32}, {"nucleus": "²⁹Si", "count": 1, "place_Å": "-2.83 0.68 2.58", "from_the_nearest_atom_with_the_most_spin_Å": 3.0, "neighbours": "4 O at 1.60 to 1.63 Å", "spin_on_each_atom": {"HSE06": 0.004, "DD-PBE0": 0.003, "r²SCAN": 0.004, "PBEsol": 0.005}, "spin_in_its_sphere_in_HSE06": {"s": 0.001, "p": 0.001, "d": 0.001}, "isotropic_a_MHz": {"HSE06": -7.39, "DD-PBE0": -5.97, "r²SCAN": -7.84, "PBEsol": -10.4}, "axial_b_MHz": {"HSE06": -0.64, "DD-PBE0": -0.6, "r²SCAN": -0.64, "PBEsol": -0.7}, "principal_values_in_HSE06_MHz": [-8.67, -6.98, -6.52], "axis_of_b_in_HSE06": "0.79 -0.45 -0.42"}], "agreement_between_methods": {"about": "Each is against HSE06. The overlap is 1 − Σ|s − s′|/Σ(|s| + |s′|) over all atoms, and is 1 where their spins are the same. The counts and the mean are over the shells above that have a principal value of 5 MHz or more in HSE06, and the mean is of the changes' sizes, in the principal value whose axis lies nearest to that of HSE06's largest.", "DD-PBE0": {"overlap_of_the_atoms'_spins": 0.99, "shells_with_the_same_sign_of_a": "7 of 7", "same_strongest_shell": true, "mean_change_in_the_largest_principal_value_percent": 6}, "r²SCAN": {"overlap_of_the_atoms'_spins": 0.99, "shells_with_the_same_sign_of_a": "7 of 7", "same_strongest_shell": true, "mean_change_in_the_largest_principal_value_percent": 4}, "PBEsol": {"overlap_of_the_atoms'_spins": 0.97, "shells_with_the_same_sign_of_a": "7 of 7", "same_strongest_shell": true, "mean_change_in_the_largest_principal_value_percent": 12}}, "host_crystal": {"space_group": "P3_221", "primitive_cell_Å": ["4.9192 0.0000 0.0000", "-2.4596 4.2602 0.0000", "0.0000 0.0000 5.4160"], "supercell_matrix": [[-2, 1, 0], [-2, -3, 0], [2, 1, 2]], "nearest_image_Å": 13}, "run_times": ["a rough start in PBEsol or PBEsol+U, an HSE06 relaxation, and the couplings in HSE06 and then in the three other methods, in VASP (144 atoms): 7,019 s on 16 vCPUs (Intel Xeon)."]}